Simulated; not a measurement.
{"property": "binding energies and charge levels of a defect pair", "host": "SiGe, ordered as zinc blende (the real alloy is random)", "formula": "SiGe", "space_group": "F-43m", "defect": "an interstitial F next to an interstitial F", "symbol": "F_i–F_i", "method": "The defects' values and the gaps are calculated by DFT, and not measured. The main ones are the hybrid HSE06's, with r²SCAN's beside them where those were obtained. The program is the DFT code, a plane-wave PAW code, at 420 eV, with one mean-value k-point in each supercell. In every functional the cell is held at r²SCAN's lattice, and the host's sites and the distances between them are r²SCAN's. At each charge r²SCAN relaxed many starts in the small cell (sites, bonds made or broken, spins and random moves), and the best of those in the main cell. HSE06 then relaxed the best few at the charges that might be stable, with further starts where a carrier might settle on one atom. In the main cell the lowest states' energies add r²SCAN's change from that k-point to a 2×2×2 mesh. Charged cells have Kumagai and Oba's correction (Phys. Rev. B 89, 195205), by our own code, with the static permittivity. Band edges are the perfect crystal's in the same functional, a hybrid's from a coarse mesh plus r²SCAN's change to a fine one, and they aren't shifted to the measured gap. As a check of the size, r²SCAN's lowest structures were relaxed again in the large cell. There is no spin–orbit coupling, dispersion term or vibrational energy. Each run's spin is collinear and fixed. Open shells with no net spin were tried only on dangling bonds in a covalent crystal, or where some moments had turned over by themselves. Holes on separate anions were mostly tried only with parallel spins, so their net spin is undecided.", "known_error": "Against 60 measured levels of pairs, most of them in Si and none a deep one in an oxide, this method's HSE06 missed by 0.09 eV on average and by at most 0.42, so close levels or spins may be in the wrong order, and 14 of the 60 came out metastable or at or beyond a band's edge. Against 18 measured binding energies HSE06 missed by 0.21 eV on average and by at most 0.74, nearly always binding too strongly. Other functionals' values weren't checked against measurements. Levels in wide-gap oxides and nitrides are probably less sure, since they move with the share of exact exchange. The large cell moved about 95% of r²SCAN's levels and bindings by 0.09 eV or less, though it tends to move a layered host's further. Searching 61 defects again, with three times the random moves, found a lower state in HSE06 for 5 of them, by 0.2 to 0.5 eV, and at 7 of 183 stable charges.", "definitions": "The two parts are nearest neighbours of their kinds of site, and an interstitial lies beside its partner or on an atom beside it. A binding energy is the separate parts' energy less the pair's, so it's positive where they attract. At a fixed charge the parts share it in the cheapest way that their counted states allow, which may leave a hole (h⁺) or an electron (e⁻) to the crystal. At a given Fermi level each has its own stable charge, and electrons come and go at that level. A neutral defect is the lowest of its neutral state and its charged ones with their carriers given to the crystal, at the band's edge or self-trapped. Each charge has the lowest sites, shape and spin that were found for it, so a level may join states on unlike sites. Levels are thermodynamic. Stable charges, structures and unlabelled values are HSE06's. A level at or just beyond an edge is of a localised state, and may lie inside the real gap, above all where HSE06's is too narrow. Another functional's values are for the same charges, from its own valence band, and may lie outside its own gap. They're left out where no such state was obtained in it, or its lowest isn't counted. A state isn't counted if a carrier has over 30% of its weight spread on the far half of the atoms, so shallow, hydrogen-like levels are missing, and such a donor or acceptor shows as charged across the gap. Nor is one in which the host breaks down at an extreme charge, by joining its anions with more holes than the parts bring or by further atoms leaving their sites, though most that have a milder charge's shape do count, as do most pairs with v_O at +2. Such states weren't searched in full. A state's energy is its cell's less the perfect cell's, with its electrons exchanged at the valence band's top and no reservoir for its atoms. Its nearest atoms are in Å from its middle. An atom's moment is the spin in its share of the cell, which can be a neighbour's dangling bond's. A small v is a vacancy.", "notes_with_values_in_HSE06_unless_they_name_another_method": ["Some of these results are doubtful; see the notes after them."], "band_gap_eV": {"HSE06": 1.1, "r2SCAN": 0.77}, "binding_energies": {"at_fixed_charge": [{"reaction": "F_i(-1) + F_i(+1) → F_i–F_i(0)", "binding_eV": {"HSE06": 1.16, "r2SCAN": 1.19, "r2SCAN_in_the_large_cell": 1.18}}], "by_fermi_level_in_HSE06": [{"fermi_level": "the valence band's top", "reaction": "F_i(+1) + F_i(+1) + 2 e⁻ → F_i–F_i(0)", "binding_eV": {"HSE06": 0.41}}, {"fermi_level": "mid-gap", "reaction": "F_i(-1) + F_i(-1) → F_i–F_i(0) + 2 e⁻", "binding_eV": {"HSE06": 0.81}}, {"fermi_level": "the conduction band's bottom", "reaction": "F_i(-1) + F_i(-1) → F_i–F_i(0) + 2 e⁻", "binding_eV": {"HSE06": -0.29}}], "between_neutral_defects_in_HSE06": {"binding_eV": {"HSE06": 1.9}, "with_their_carriers_in_the_crystal": ["F_i(-1)"]}}, "stable_charges_in_HSE06": [0], "charge_transition_levels": [], "levels_at_or_just_beyond_an_edge_in_HSE06": [{"transition": "(0/-2)", "above_valence_band_eV": {"HSE06": 1.09, "r2SCAN": 0.87, "r2SCAN_in_the_large_cell": 0.87}, "below_conduction_band_in_HSE06_eV": 0.0}], "parts_alone": {"F_i": {"stable_charges_in_HSE06": [1, -1], "charge_transition_levels": [{"transition": "(+1/-1)", "above_valence_band_eV": {"HSE06": 0.37, "r2SCAN": 0.14, "r2SCAN_in_the_large_cell": 0.15}, "below_conduction_band_in_HSE06_eV": 0.72}], "levels_of_metastable_charges_between": [{"transition": "(+1/0)", "above_valence_band_eV": {"HSE06": 0.83}, "below_conduction_band_in_HSE06_eV": 0.26}]}}, "states": [{"method": "HSE06, with r²SCAN's change to the finer mesh in its energy", "charge": 2, "stable_for_fermi_levels_eV": null, "net_spin_μB": 0, "structure": "One F lies between the sites, with 1 Si at 1.64 Å. One F lies between the sites, with 1 Si at 1.66 Å and 1 Ge at 2.13 Å. Those two atoms are 2.36 Å apart. Of the host's other atoms, these have drawn apart: Ge–Si from 2.40 to 3.40 Å and Si–Ge from 2.40 to 3.49 Å.", "energy_eV": {"HSE06": -1614.603}, "of_which_Kumagai_Oba_correction_eV": 0.441}, {"method": "HSE06, with r²SCAN's change to the finer mesh in its energy", "charge": 0, "stable_for_fermi_levels_eV": [0.0, 1.09], "net_spin_μB": 0, "structure": "One F lies between the sites, with 1 Si at 1.74 Å and 1 F at 2.27 Å. One F lies between the sites, with 1 Si at 1.74 Å, 1 Ge at 1.99 Å and 1 F at 2.27 Å. Those two atoms are 2.27 Å apart. Of the host's other atoms, these have drawn apart: Si–Ge from 2.40 to 3.35 Å.", "energy_eV": {"HSE06": -1614.941}, "of_which_Kumagai_Oba_correction_eV": 0, "nearest_atoms": ["F -0.34 -0.37 1.01", "F 0.34 0.37 -1.01", "Si 0.84 0.83 0.59", "Ge -1.00 -1.01 -1.52", "Si -2.07 -2.09 0.31", "Ge 2.24 2.22 -0.93", "Ge 2.32 -0.61 1.77", "Ge -0.59 2.30 1.78", "Si 0.83 -1.99 3.07", "Si -1.97 0.81 3.07", "Si -2.13 0.77 -2.62", "Si 0.78 -2.14 -2.61", "Ge -0.58 -3.39 1.69", "Ge -3.37 -0.60 1.69"], "next_state_found": {"method": "HSE06, with r²SCAN's change to the finer mesh in its energy", "higher_by_eV": {"HSE06": 0.09}, "net_spin_μB": 0, "structure": "One F lies between the sites, with 1 Si at 1.81 Å and 1 Ge at 1.89 Å. One F lies between the sites, with 1 Si at 1.72 Å. Those two atoms are 3.52 Å apart. Of the host's other atoms, these have drawn apart: Si–Ge from 2.40 to 3.69 Å."}}, {"method": "HSE06, with r²SCAN's change to the finer mesh in its energy", "charge": -1, "stable_for_fermi_levels_eV": null, "net_spin_μB": 1, "structure": "One F lies between the sites, with 1 Si at 1.67 Å. One F lies between the sites, with 1 Si at 1.73 Å. One Ge lies between the sites, with 2 F at 2.32 to 2.91 Å and 3 Si at 2.35 to 2.36 Å. A 4-fold site of Ge is empty, 1.39 Å from the F, 2.08 Å from the F and 1.04 Å from the Ge. Its largest moments, in μB, are 0.36 on Ge.", "energy_eV": {"HSE06": -1613.768}, "of_which_Kumagai_Oba_correction_eV": 0.052}, {"method": "HSE06, with r²SCAN's change to the finer mesh in its energy", "charge": -2, "stable_for_fermi_levels_eV": null, "net_spin_μB": 0, "structure": "One F lies between the sites, with 1 Si at 1.81 Å. One F lies between the sites, with 1 Si at 1.87 Å. Those two atoms are 3.95 Å apart.", "energy_eV": {"HSE06": -1612.76}, "of_which_Kumagai_Oba_correction_eV": 0.284}], "search": {"charges_tried": [-4, -3, -2, -1, 0, 1, 2, 3, 4], "r2SCAN_relaxations_in_the_small_cell": 495, "r2SCAN_relaxations_in_the_main_cell": 44, "HSE06_relaxations": 15}, "host_crystal": {"lattice": "relaxed in r²SCAN", "primitive_cell_Å": ["2.7725 -2.7725 0.0000", "-2.7725 0.0000 -2.7724", "2.7725 2.7725 0.0000"], "atoms_Å": ["Ge 2.7725 2.7725 0.0000", "Si 1.3863 -1.3863 -1.3862"], "static_permittivity_in_r2SCAN_xx_yy_zz": [13.0, 13.0, 13.0], "supercells": {"small": {"atoms": 64, "nearest_image_Å": 11.1}, "main": {"atoms": 216, "nearest_image_Å": 16.6, "matrix": [[3, 6, 3], [3, 0, 3], [3, 0, -3]], "k_point": [0.23, -0.23, -0.25]}, "large": {"atoms": 512, "nearest_image_Å": 22.2}}}, "notes_on_the_results": {"notes_with_values_in_HSE06_unless_they_name_another_method": ["F_i–F_i(0) is metastable: in r²SCAN the same atoms are 0.18 eV lower as another defect, which isn't counted and wasn't itself searched. There: One Si lies 0.58 Å from a 4-fold site of Ge, with 2 F at 1.76 to 2.67 Å, 2 Si at 2.32 to 2.35 Å and 1 Ge at 2.37 Å. One F lies between the sites, with 1 Si at 1.74 Å and 1 F at 2.25 Å. One Ge lies on a 4-fold site of Si, with 1 Si at 2.37 Å, 3 Ge at 2.41 to 2.46 Å and 1 F at 2.96 Å. One F lies between the sites, with 2 Si at 1.76 to 1.84 Å and 1 F at 2.25 Å.", "F_i(+1) is metastable: in r²SCAN the same atoms are 0.20 eV lower as another defect, which isn't counted and wasn't itself searched. There: One Si lies 0.56 Å from a 4-fold site of Ge, with 1 F at 1.76 Å, 2 Si at 2.33 Å and 1 Ge at 2.37 Å. One F lies between the sites, with 2 Si at 1.75 to 1.76 Å. One Ge lies on a 4-fold site of Si, with 1 Si at 2.37 Å and 3 Ge at 2.43 to 2.45 Å.", "In r²SCAN, at some Fermi levels, the atoms of F_i are lower as another defect of charge +1, which isn't counted. There: One Si lies 0.56 Å from a 4-fold site of Ge, with 1 F at 1.76 Å, 2 Si at 2.33 Å and 1 Ge at 2.37 Å. One F lies between the sites, with 2 Si at 1.75 to 1.76 Å. One Ge lies on a 4-fold site of Si, with 1 Si at 2.37 Å and 3 Ge at 2.43 to 2.45 Å."]}, "run_times": ["search of many r²SCAN relaxations, four at a time, in the small cell, 11 runs (65 to 66 atoms): 780 to 1,867 s each on 16 vCPUs (AMD EPYC).", "r²SCAN relaxation, in the main cell, 45 runs: 5 to 14 s each on one H100.", "HSE06 band edges, in the primitive cell (2 atoms): 12 s on 32 vCPUs (AMD EPYC).", "r²SCAN band edges, in the primitive cell, 2 runs (2 atoms): 7 to 19 s each on 32 vCPUs (AMD EPYC).", "HSE06 relaxation, in the main cell, 16 runs: 10 to 55 s each on one H100.", "r²SCAN single point, in the main cell on 2×2×2 k-points, 24 runs: 7 to 13 s each on one H100.", "r²SCAN single point, in the main cell, 9 runs: 4 to 6 s each on one H100.", "r²SCAN relaxation, in the large cell, 4 runs: 13 to 17 s each on one H100."]}